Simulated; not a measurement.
{"step": "Ru(dmbd)(CO)3* → Ru(CH3C(CH)C(CH2)CH3)(CO)3* + H*", "covered_by": "CO*, 6 in the cell, or 3.8 a nm²", "abbreviations": {"dmbd": "2,3-dimethylbutadiene, C6H10"}, "face": "Ru(0001)", "about": "Part of a network of reactions for the thermal atomic layer deposition of Ru on itself. The slab was cut from the crystal at rev-vdW-DF2's lattice (a = 2.711, c = 4.276 Å), and is 6.4 Å thick, with its lowest 50% of atoms held. In rev-vdW-DF2's tests of this slab with Cl, CO and an adatom, a finer k-mesh than the energies' moved an energy of adsorption by up to 0.01 eV (0.5%), a wider cell (where the site was the same) by 0.01 eV (0.6%), and more held layers by 0.07 eV (3.3%), where the percentages are of those energies' mean size.", "method": "Plane-wave PAW DFT in our DFT code. rev-vdW-DF2 made the structures and vibrations, from starts that learned potentials proposed, and r²SCAN+rVV10, optB88-vdW and RPBE are single points on those structures. optB88-vdW is close kin to rev-vdW-DF2, so their agreement shows little. RPBE has no dispersion, so it binds large fragments too weakly, to the slab and to each other. A star marks what is adsorbed. Energies are electronic, with no zero-point energy unless they say so. PET-MAD ran with D3 dispersion. The slab is Ru100, with its lowest 50 atoms held, in a cell of 1.59 nm² by 25 Å, with a dipole correction. Its k-mesh is 2×2 shifted for structures and 3×3 shifted for energies, which are extrapolated from a Gaussian smearing of 0.2 eV. Each energy had a search for lower electronic states. rev-vdW-DF2's also tested for a magnet, and the other methods have spin only where it found one. In a bond or a structure the slab's atoms are marked (s) and the layer's (l), and z is from the slab's highest atom under the layer alone. Atoms count as bonded within 1.22 times the sum of their covalent radii plus 0.1 Å, and hollows of different stacking aren't told apart. Wavenumbers are with the slab held still, so by the reduced mass the stretch of a bond to one of its atoms is too low, by up to about half where that atom is much the lighter. The layer is held still too, so the stretch of a heavy atom's bond to one of its light atoms can be several times too low. The layer's copies are spectators, and whatever the equation names is added to them. Every structure has that same count, which stay whole on the slab but are arranged anew, and its energy is taken against the layer alone, as its own search arranged it, which needn't be the lowest way. What is added can squeeze the spectators into the rest of a small cell, which can cost more than on a wide face at this coverage. Only a metal atom that is added, bare or in a complex, may bond to spectators, and not if one of its ligands is their like. Any other bond to one counts as another species, and so as another step. Whether such a layer would form, or last at a process's temperature, isn't tested here. Each reactant and product is at its lowest found, in a cell of its own with the whole layer. But Ru(dmbd)(CO)3* was sought by landing the free molecule, so a lower form may lie behind a barrier. A path may pass through such a form, and the values still count from the given one.", "the_layer_alone_in_rev-vdW-DF2": {"copies_by_their_bonds": {"C to 1 Ru": 6}}, "search": "The learned potential PET-MAD began 18 scans and 40 guesses with the bonds half made, tried tops in 112 further arrangements of the spectators, and refined the lowest. DFT tried 3 of its lowest paths, and a lower one may exist. Moves between sites, of the spectators too, are taken to be faster than the step.", "known_errors": ["Against 15 barriers of small molecules on Ru, Rh, Ir and NiAl, derived from measurements (three are those of functionals that match molecular beams, one of them RPBE), the mean absolute error was 0.41 eV (46% of the mean size) in rev-vdW-DF2, 0.50 (55%) in r²SCAN+rVV10, 0.35 (39%) in optB88-vdW and 0.16 (18%) in RPBE. On average rev-vdW-DF2 put the 7 from the gas 0.56 eV (77%) too low, the 5 splittings on the surface 0.29 eV (31%) too low and the 3 recombinations 0.28 eV (22%) too high. In rev-vdW-DF2, 29 differences between them of over 0.2 eV (0.87 on average) were 58% off, and 86% had the right sign. So rev-vdW-DF2 missed our pass mark (0.2 eV and 25%, with differences under 50% off and 85% right in sign). RPBE met it. Trends between faces are barely tested. No measured case had a halogen, a precursor or a large ligand, or was on Mo or a silicide.", "In all 26 whole reactions that were checked against tabulated enthalpies (of metal halides, carbonyls and RuO₄), all four methods put the way from the gaseous precursor to the film too far uphill, by a mean 1.6 to 1.9 eV a molecule (47% to 57% of the mean size). Their spread doesn't show this error, and how it's shared among the steps is unknown.", "That check is of clean faces. Among spectators only two values were checked, water's binding among O on Ru and CO's barrier to burning among O on Rh (with 0.44 of a layer, against the measured 0.5), and the mean absolute error was 0.18 eV (20% of the mean size) in rev-vdW-DF2, 0.33 (37%) in r²SCAN+rVV10, 0.18 (21%) in optB88-vdW and 0.27 (30%) in RPBE. These are too few for a pass.", "A lower arrangement may exist. A fragment that is no step's reactant has seldom had such a start.", "Of 161 random states and tops on covered faces, a search twice as long from another seed found one lower by over 0.1 eV for 29 (18%), by 1.12 eV at most, and only a higher one for 25. It found one for 1 of the 2 that had none.", "In 14 random cases with no spin in the narrower cells, VASP's r²SCAN+rVV10 gave the saddles' heights over their two ends within 0.008 eV of this program's on average (1.0% of their mean size), and 0.04 eV at worst."], "outcome": "The top is a saddle that was converged on DFT's forces, with a negative curvature along its mode. DFT relaxations from its two sides gave the structures before and after it. Those could stop at 0.05 eV/Å, so either may be a shelf and no true minimum.", "top_above_the_reactants_eV": {"covered": {"rev-vdW-DF2": 0.34, "r²SCAN+rVV10": 0.35, "optB88-vdW": 0.4, "RPBE": 0.41, "range": "0.07 eV, 19% of their mean size (0.06 eV without RPBE)"}}, "top_above_the_free_molecule_eV": {"covered": {"rev-vdW-DF2": -3.54, "r²SCAN+rVV10": -4.19, "optB88-vdW": -3.22, "RPBE": 0.33, "range": "4.52 eV, 160% of their mean size (0.97 eV without RPBE)", "signs": "differ, but only by RPBE's"}, "clean": {"rev-vdW-DF2": -3.49, "r²SCAN+rVV10": -4.22, "optB88-vdW": -3.22, "RPBE": -0.35}}, "rise_of_the_top_from_the_clean_face_eV": {"rev-vdW-DF2": -0.05, "r²SCAN+rVV10": 0.02, "optB88-vdW": 0.0, "RPBE": 0.68, "range": "0.73 eV, 389% of their mean size (0.07 eV without RPBE)", "signs": "differ, but only by RPBE's"}, "entrance": "PET-MAD pressed the molecule through the layer onto the slab and lifted it off in several ways, and DFT relaxed only the highest point of the lowest one or two, with the height of its centre held and springs that keep its bonds from stretching far, which can raise it. A point whose layer then moved by over 0.8 Å is passed over, so the easiest way in may be lower. It lay 2.5 Å from the slab, and at -0.44 eV against the free molecule in rev-vdW-DF2. So no clear barrier over the gas was seen, but the potential may hide one further in. The layer moved by up to 0.3 Å in that relaxation, so a point further in may lie higher.", "rates": {"about": "By transition-state theory, at kT/h over the highest in free energy of the top and the two sides, with no tunnelling, diffusion or count of equivalent paths. Where two fragments meet, a constant is per site, and is to be multiplied by both coverages. The adsorbate's atoms vibrate harmonically on a rigid slab, with imaginary modes and those under 50 cm⁻¹ raised to that, which understates the entropy of what is loosely bound. They leave out the layer's own vibrations and the entropy of its arrangements. The products apart have no energy here, so no rise to them is counted.", "°C": [200, 300, 400], "forward": {"rev-vdW-DF2_zero_point_change_to_the_top_eV": -0.15, "rev-vdW-DF2_prefactor_over_the_top_at_300_°C_per_s": "6.9e+12", "log10_rate_constant_per_s": {"rev-vdW-DF2": [10.7, 11.1, 11.5], "r²SCAN+rVV10": [10.6, 11.1, 11.4], "optB88-vdW": [10.1, 10.6, 11.0], "RPBE": [9.9, 10.5, 10.9], "range": [0.8, 0.6, 0.6], "range_without_RPBE": [0.6, 0.5, 0.5]}}, "from_the_gas": {"about": "Of an ideal gas that is trapped at every collision, and then either leaves or takes this step, on 15 sites a nm². It assumes a free way to where the path begins, which may be a ready hole in the layer, so the real chance may be orders of magnitude lower.", "collisions_per_site_and_s_at_10_Pa": [4900.0, 4500.0, 4100.0], "log10_chance_per_collision_if_the_way_in_is_free": {"rev-vdW-DF2": [0.0, 0.0, 0.0], "r²SCAN+rVV10": [0.0, 0.0, 0.0], "optB88-vdW": [0.0, 0.0, 0.0], "RPBE": [-9.1, -8.8, -8.5], "range": [9.1, 8.8, 8.5], "range_without_RPBE": [0.0, 0.0, 0.0]}}}, "in_rev-vdW-DF2": {"apart": {"Ru(dmbd)(CO)3*": "Ru to 3 Ru; C to 1 Ru (×3); C to 3 Ru (×2); H to 1 Ru", "H*": "H to 3 Ru"}, "along_the_path": {"before": {"eV_against_the_top_on_the_structures_mesh": -0.34, "parting_C11–H12_Å": 1.15, "bonded": "Ru to 3 Ru; C to 1 Ru (×3); C to 3 Ru (×2); H to 1 Ru"}, "top": {"eV_against_the_top_on_the_structures_mesh": 0.0, "parting_C11–H12_Å": 1.61, "bonded": "Ru to 3 Ru; C to 1 Ru (×3); C to 3 Ru (×2); H to 1 Ru (×2)"}, "after": {"eV_against_the_top_on_the_structures_mesh": -0.53, "parting_C11–H12_Å": 2.69, "bonded": "Ru to 3 Ru; C to 1 Ru (×3); C to 3 Ru (×2); H to 3 Ru; H to 1 Ru"}}, "at_the_top": {"bonds_to_the_slab_Å": {"Ru1–Ru(s)": [2.58, 2.65, 2.77], "C10–Ru(s)": [2.32], "C11–Ru(s)": [2.09, 2.14, 2.33], "H12–Ru(s)": [1.67], "H17–Ru(s)": [2.0], "C18–Ru(s)": [2.03, 2.11, 2.11], "C20–Ru(s)": [2.1], "C22–Ru(s)": [1.97]}, "own_bonds_Å": {"Ru1–C2": 2.23, "C2–C5": 1.41, "C5–C6": 1.5, "C5–C10": 1.46, "C10–C11": 1.46, "C10–C14": 1.51, "Ru1–O19": 2.24, "C18–O19": 1.25, "Ru1–C20": 1.95, "C20–O21": 1.2, "Ru1–C22": 2.09, "C22–O23": 1.18}, "bader_charge_e": -1.09, "bader_charges_e": {"Ru1": 0.62, "C2": -0.15, "C5": -0.02, "C6": 0.01, "C10": -0.07, "C11": -0.34, "C14": -0.03, "C18": 0.41, "O19": -1.08, "C20": 0.68, "O21": -1.1, "C22": 0.73, "O23": -1.07}, "work_function_eV": {"the_layer_alone": 5.92, "with_it": 5.46}, "wavenumbers_cm-1": "786i 64 83 86 100 116 161 169 178 186 191 195 201 212 227 269 285 328 338 343 355 375 375 392 413 425 447 450 465 470 473 477 502 554 598 718 748 834 883 897 936 963 982 987 1053 1146 1227 1294 1321 1330 1336 1374 1392 1398 1417 1468 1479 1697 1786 1814 2538 2584 2766 2907 2945 3023 3063 3066 3116", "to_the_nearest_spectators_Å": ["H8–O(l) 2.86", "C18–C(l) 2.94", "H12–C(l) 3.06"], "structure_Å": "Ru1 0.00 0.00 2.08; C2 0.08 -1.41 3.81; H3 -0.63 -0.99 4.53; H4 1.13 -1.32 4.09; C5 -0.38 -2.47 3.01; C6 -1.81 -2.90 3.14; H7 -2.30 -3.07 2.15; H8 -2.42 -2.19 3.70; H9 -1.84 -3.87 3.66; C10 0.52 -3.24 2.17; C11 0.09 -4.43 1.44; H12 1.21 -5.56 1.59; H13 -0.81 -4.97 1.88; C14 2.00 -3.09 2.46; H15 2.26 -3.63 3.39; H16 2.33 -2.05 2.58; H17 2.66 -3.65 1.73; C18 2.58 0.23 1.28; O19 2.19 0.28 2.47; C20 -1.94 -0.10 1.94; O21 -2.94 0.03 2.58; C22 -0.08 2.09 1.96; O23 -0.07 2.75 2.95; Ru(s) 1.21 -0.54 -0.12; Ru(s) -0.10 1.84 0.01; Ru(s) -1.47 -0.55 -0.05; Ru(s) -0.06 -2.89 -0.05; Ru(s) -1.46 -5.23 -0.11; Ru(s) 1.27 -5.28 -0.05; Ru(s) 2.64 -2.94 -0.13; Ru(s) 3.99 -0.55 0.05; Ru(s) 2.63 1.84 -0.07; O(l) -5.17 -2.50 3.00; C(l) 5.03 -1.38 1.51; C(l) 3.97 -6.86 1.31"}}, "doubts": ["Some of these results are doubtful; see the notes after them."], "notes_on_the_results": {"doubts": ["Ru(dmbd)(CO)3* has a ligand that touches its Ru only by another atom than the usual C, which is 2.71 Å away.", "In rev-vdW-DF2 1 of 6 starts of Ru(dmbd)(CO)3* didn't stay as they were. The lowest of those became Ru(dmbd)(CO)2* + CO*, 0.32 eV above the given state, which may be short-lived."]}, "run_times": ["a search for a fragment's layers with the learned potential PET-MAD (162 atoms): 6,387 s on 16 vCPUs (Intel Xeon).", "anneals by molecular dynamics, and relaxations with a learned potential, and not DFT (112 atoms): 91 s on one shared H100.", "relaxations with a learned potential, and not DFT (112 atoms): 1 s on one shared H100.", "rev-vdW-DF2 relaxation of a slab in our DFT code, 4 runs (112 atoms): 231 to 380 s each on 16 vCPUs (AMD EPYC, Intel Xeon).", "rev-vdW-DF2 single point on a slab in our DFT code, with a search for lower electronic states, 3 runs (112 to 135 atoms): 95 to 2,006 s each on 16 vCPUs (AMD EPYC, Intel Xeon).", "a search for a fragment's poses with the learned potential PET-MAD (123 atoms): 978 s on 16 vCPUs (AMD EPYC).", "a search for a step's saddles with the learned potential PET-MAD, 2 runs (123 to 135 atoms): 1,520 to 2,664 s each on 16 vCPUs (AMD EPYC, Intel Xeon).", "a search for a fragment's poses among spectators with the learned potential PET-MAD (135 atoms): 1,200 s on 16 vCPUs (Intel Xeon).", "rev-vdW-DF2 search for a saddle and its ends in our DFT code, with the learned potential PET-MAD choosing the steps (135 atoms): 2,712 s on 16 vCPUs (Intel Xeon).", "r²SCAN+rVV10 single point on a slab in our DFT code, with a search for lower electronic states, 2 runs (112 to 135 atoms): 427 to 629 s each on 16 vCPUs (AMD EPYC, Intel Xeon).", "optB88-vdW single point on a slab in our DFT code, with a search for lower electronic states, 2 runs (112 to 135 atoms): 168 to 497 s each on 16 vCPUs (Intel Xeon).", "RPBE single point on a slab in our DFT code, with a search for lower electronic states, 2 runs (112 to 135 atoms): 156 to 239 s each on 16 vCPUs (AMD EPYC, Intel Xeon).", "rev-vdW-DF2 force constants of an adsorbate by finite differences in our DFT code, 4 runs (135 atoms): 1,348 to 1,597 s each on 16 vCPUs (AMD EPYC, Intel Xeon)."]}